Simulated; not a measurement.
{"formula": "CdZnSi2P4", "space_group": "I-4", "property": "point defect", "of": {"defect": "As on Si's site", "site": ["Si", "2b", 0, 0, 0.5]}, "method": {"name": "HSE06 supercell at one k-point, with the atoms held where r²SCAN left them after a search in PBEsol, and corrected for its size", "program": "VASP 6.6.1, with our DFT code for the band gap and the permittivities, and pydefect 0.10.1 for the correction", "known_error": "Twenty donors' levels were 0.13 eV from measured ones on average, but the eight deeper than 0.1 eV were 0.3 off and the worst 1.2."}, "notes": ["Only the nearest neighbours are listed, so longer bonds may be left out.", "The remaining notes are on the crystal's structure and ground state.", "The gap in r²SCAN is typically 20 to 30% too narrow, by our tests."], "caution": "Some of these results are doubtful; see the notes after them.", "values": {"host_band_gap_eV": 2.13, "stable_charges": [1, 0, -1], "transition_levels": [{"charges": "+1/0", "above_valence_band_eV": 1.7, "below_conduction_band_eV": 0.43}, {"charges": "0/-1", "above_valence_band_eV": 1.93, "below_conduction_band_eV": 0.2}]}, "structure": {"cell": {"a": 5.527, "c": 10.512}, "sites": [["Cd", "2a", 0, 0, 0], ["Zn", "2c", 0, 0.5, 0.25], ["Si", "2b", 0, 0, 0.5], ["Si", "2d", 0, 0.5, 0.75], ["P", "8g", 0.2183, 0.2385, 0.6304]], "relaxed_in": "r²SCAN", "starting_structure": "a calculated one from the Open Quantum Materials Database"}, "ground_state": {"method": "r²SCAN", "program": "our DFT code", "energy_above_hull_meV_per_atom": 14, "magnetic_order": "none"}, "notes_on_the_results": {"notes": ["Charges from +1 to −1 were calculated, in a supercell of 48 atoms whose images lie 10.2 Å apart. There, at one mean-value k-point, away from Γ, VASP relaxed eight defect structures with PBEsol, and then, with r²SCAN, the best at each charge that the defect held. A relaxation stops, often at its first step in the second functional, once it is predicted to gain under 4 meV more in the first or 8 meV in the second, and that gain is counted. One that runs out of steps may have up to 50 meV left. The size correction (after Kumagai and Oba) uses a static permittivity of 11.6 to 11.8 by axis. Of two sites it is on the one that is lowest at a charge of +1, by 0.09 eV in PBEsol. Its other charges were started only there, and on another site its levels may differ.", "VASP then ran HSE06 on three of the defect's structures and on the perfect cell, with the atoms held. Those are the states that were stable in r²SCAN or might become so, and the hybrid hasn't tested any other charge. The valence-band top is the perfect cell's highest level, moved by r²SCAN's step from its k-point to the true top, and the gap of 2.1 eV is HSE06's by our DFT code.", "As the Fermi level rises through the gap, the defect's charge goes from +1 to 0, then −1. (+1/0) lies 1.70 eV above the valence-band top and 0.43 eV below the conduction-band bottom. (0/−1) lies 1.93 eV above the valence-band top and 0.20 eV below the conduction-band bottom.", "Counting from the valence-band top, the study from r²SCAN's energies, in the same gap, has (+1/0) at 1.59 eV; (0/−1) at 1.91 eV.", "At a charge of +1, it has 4 P at 2.33 Å, where Si had 4 P at 2.25 Å. At a charge of 0, with one unpaired electron and 71% of the atoms' spin on three P and one As, it has 4 P at 2.37 to 2.42 Å, where Si had 4 P at 2.25 Å. At a charge of −1, it has 4 P at 2.38 to 2.49 Å, where Si had 4 P at 2.25 Å, and lies 0.3 Å off the site.", "The charge 0 is stable by only 0.11 eV, which is within this method's error, so it may not be stable at all."]}, "run_times": {"this_property": ["Our DFT code, r²SCAN single point (8 atoms, 4×4×4 k-mesh): 6 s on 4 vCPUs (AMD EPYC).", "Our DFT code, HSE06 single point with band energies (8 atoms, 4×4×4 k-mesh, bands at 1 k-point): 25 s on 16 vCPUs (AMD EPYC).", "Our DFT code, r²SCAN single point with band energies (8 atoms, 128 k-points, bands at 4 k-points): 14 s on 4 vCPUs (Intel Xeon).", "Our DFT code, r²SCAN DFPT Γ-point phonons, permittivity and Born charges with their ground state (8 atoms, 5×5×5 k-mesh, further k-points of its own for the field's response): 24 s on 16 vCPUs (AMD EPYC).", "pydefect, finite-size charge corrections, 12 runs: 2 to 3 s each on 4 vCPUs, summing to 30 s.", "Its runs, timed or not, include those on the perfect crystal, and the semilocal search for the defect's structures."]}}